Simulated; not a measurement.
{"formula": "Lu2ZrO5", "space_group": "Cmcm", "property": "point defect", "of": {"defect": "interstitial Zr"}, "method": {"name": "DD-RSH-CAM supercell at one k-point, with the atoms held where r²SCAN left them after a search in PBEsol, and corrected for its size", "program": "VASP 6.6.1, with our DFT code for the band gap and the permittivities, and pydefect 0.10.1 for the correction"}, "notes": ["Charges from +4 to −4 were calculated, in a supercell of 80 atoms whose images lie 10.8 Å apart. There, at one mean-value k-point, away from Γ, VASP relaxed 24 defect structures with PBEsol, and then, with r²SCAN, the best at each charge that the defect held. A relaxation stops, often at its first step in the second functional, once it is predicted to gain under 4 meV more in the first or 8 meV in the second, and that gain is counted. One that runs out of steps may have up to 50 meV left. The size correction (after Kumagai and Oba) uses a static permittivity of 9.3 to 15.4 by axis.", "Each charge's spin was chosen at a k-point that splits degenerate levels, and in PBEsol unless another came close there, so a higher one may be the true one. Only its likeliest places were calculated, so a lower one may have been missed. Only the nearest neighbours are listed, so longer bonds may be left out.", "The remaining notes are on the crystal's structure and ground state.", "The gap in r²SCAN is typically 20 to 30% too narrow, by our tests."], "caution": "Some of these results are doubtful; see the notes after them.", "values": {"host_band_gap_eV": 7.36, "stable_charges": [4, 3, 2, 1, 0, -1, -2, -4], "transition_levels": [{"charges": "+4/+3", "above_valence_band_eV": 4.6, "below_conduction_band_eV": 2.76}, {"charges": "+3/+2", "above_valence_band_eV": 5.35, "below_conduction_band_eV": 2.01}, {"charges": "+2/+1", "above_valence_band_eV": 5.45, "below_conduction_band_eV": 1.91}, {"charges": "+1/0", "above_valence_band_eV": 6.14, "below_conduction_band_eV": 1.22}, {"charges": "0/-1", "above_valence_band_eV": 6.75, "below_conduction_band_eV": 0.61}, {"charges": "-1/-2", "above_valence_band_eV": 6.98, "below_conduction_band_eV": 0.38}, {"charges": "-2/-4", "above_valence_band_eV": 7.32, "below_conduction_band_eV": 0.04}]}, "structure": {"cell": {"a": 4.059, "b": 10.937, "c": 10.772}, "sites": [["Lu", "8f", 0, 0.1397, 0.0641], ["Zr", "4c", 0, 0.8201, 0.25], ["O", "4c", 0, 0.2556, 0.25], ["O", "8f", 0, 0.0481, 0.6182], ["O", "8f", 0, 0.2948, 0.5828]], "relaxed_in": "r²SCAN", "starting_structure": "a calculated one, made by putting other elements into a structure from the Materials Project or the Crystallography Open Database and relaxing it with the learned potential PET-OMat"}, "ground_state": {"method": "r²SCAN", "program": "our DFT code", "energy_above_hull_meV_per_atom": 37, "magnetic_order": "none"}, "notes_on_the_results": {"notes": ["VASP then ran DD-RSH-CAM on nine of the defect's structures and on the perfect cell, with the atoms held. Those are the states that were stable in r²SCAN or might become so, with any other spin that lay lowest in PBEsol but that neither of the two could hold, and the hybrid hasn't tested any other charge. The valence-band top is the perfect cell's highest level, moved by r²SCAN's step from its k-point to the true top, and the gap of 7.4 eV is DD-RSH-CAM's by our DFT code. DD-RSH-CAM's share of exact exchange falls from 100% at short range to 27% at long range, which is the inverse of the crystal's electronic permittivity, and is half way between at 0.3 Å. Where a band edge is made of d levels whose shell isn't full, DD-RSH-CAM's gap can be far too wide: by 1 to 3 eV in the monoxides from MnO to NiO (Liu et al., 2020, J. Phys.: Condens. Matter 32, 015502). In our tests it is 0.7 eV too wide in TiO₂, whose shell is empty, and in LiCoO₂, whose cobalt has no moment, it is 6.5 eV where HSE06 gives 4.2.", "As the Fermi level rises through the gap, the defect's charge goes from +4 to +3, then +2, then +1, then 0, then −1, then −2, then −4. (+4/+3) lies 4.60 eV above the valence-band top and 2.76 eV below the conduction-band bottom. (+3/+2) lies 5.35 eV above the valence-band top and 2.01 eV below the conduction-band bottom. (+2/+1) lies 5.45 eV above the valence-band top and 1.91 eV below the conduction-band bottom. (+1/0) lies 6.14 eV above the valence-band top and 1.22 eV below the conduction-band bottom. (0/−1) lies 6.75 eV above the valence-band top and 0.61 eV below the conduction-band bottom. (−1/−2) lies 6.98 eV above the valence-band top and 0.38 eV below the conduction-band bottom. (−2/−4) lies 7.32 eV above the valence-band top and 0.04 eV below the conduction-band bottom. It takes more than one electron at once (negative U), and there the charge −3 lies 0.30 eV higher.", "Counting from the valence-band top, the study from r²SCAN's energies, in HSE06's gap of 5.8 eV, has (+4/+3) at 3.44 eV; (+3/+1) at 3.99 eV; (+1/0) at 4.74 eV; (0/−1) at 5.30 eV; (−1/−2) at 5.52 eV. That puts (+4/+3) 2.36 eV, (+3/+1) 1.81 eV, (+1/0) 1.06 eV, (0/−1) 0.50 eV and (−1/−2) 0.28 eV below HSE06's conduction-band bottom.", "At a charge of +4, it has 6 O at 2.13 to 2.16 Å. At a charge of +3, with one unpaired electron and 75% of the atoms' spin on one Zr, it has 7 O at 2.25 to 2.46 Å. At a charge of +2, it has 7 O at 2.29 to 2.49 Å. At a charge of +1, with one unpaired electron and 70% of the atoms' spin on one Zr, it has 6 O at 2.24 to 2.57 Å. At a charge of 0, it has 6 O at 2.28 to 2.67 Å.", "At a charge of −2, DD-RSH-CAM leaves a force of 0.8 eV/Å, net of any in the perfect cell, on an atom, so that state might gain up to some tenths of an eV by relaxing.", "Where Zr has a partly filled d or f shell, its levels are less sure, since its structures and spins come from semilocal functionals, and a hybrid too can misplace such a shell. That near the conduction-band bottom, and at so high a charge, (−2/−4) may not lie in the gap at all, given the error of the correction for the cell's size.", "The charges +2 and −1 are stable by 0.12 eV at most, which is within this method's error, so they may not all be stable. In the study in r²SCAN, the last electron at a charge of −2 and −4 is bound hardly more deeply, if at all, than one that traps itself in the perfect crystal, which gains 0.21 eV with its self-interaction avoided. So it may belong or pass to the host, and those charges may not be stable."], "on_the_method": {"known_error": "This sort of defect wasn't checked systematically, but donors' levels deeper than 0.1 eV were 0.4 eV from measured ones on average, and anion vacancies' 0.2 eV."}}, "run_times": {"this_property": ["Our DFT code, r²SCAN DFPT permittivity and Born charges with their ground state (16 atoms, 48 k-points, further k-points of its own for the field's response): 57 s on 4 vCPUs (AMD EPYC 7R43).", "Our DFT code, RPA@r²SCAN dielectric matrix at one q-point with its ground state (16 atoms, 3 k-points, 998 empty bands, 150 eV screening cutoff): 23 s on 16 vCPUs (Intel Xeon).", "Our DFT code, DD-RSH-CAM single point (16 atoms, 24 k-points): 35 s on 16 vCPUs (AMD EPYC).", "Our DFT code, DD-RSH-CAM's screened stand-in single point with band energies (16 atoms, 24 k-points, bands at 3 k-points): 1.7 min on 16 vCPUs (AMD EPYC).", "Our DFT code, r²SCAN single point (16 atoms, 48 k-points): 6 s on 4 vCPUs (AMD EPYC 9R45).", "Our DFT code, HSE06 single point with band energies (16 atoms, 24 k-points, bands at 3 k-points): 78 s on 16 vCPUs (AMD EPYC).", "Our DFT code, r²SCAN single point with band energies (16 atoms, 96 k-points, bands at 4 k-points): 17 s on 4 vCPUs (AMD EPYC).", "Our DFT code, r²SCAN DFPT Γ-point phonons, permittivity and Born charges with their ground state (16 atoms, 48 k-points, further k-points of its own for the field's response): 3.4 min on 4 vCPUs (Intel Xeon Platinum 8488C).", "pydefect, finite-size charge corrections, 38 runs: 2 to 4 s each on 4 vCPUs (AMD EPYC), summing to 1.7 min.", "Its runs, timed or not, include those on the perfect crystal, and the semilocal search for the defect's structures."]}}